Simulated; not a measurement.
{"fragment": "CHC", "formula": "C2H", "face": "IrAl(110)", "about": "Part of a network of reactions for the thermal atomic layer deposition of IrAl on itself. The slab was cut from the crystal at rev-vdW-DF2's lattice (a = 3.006 Å), and is 6.5 Å thick, with its lowest 50% of atoms held and Al and Ir outermost. In rev-vdW-DF2 it had the lowest surface energy, by only 1 to 3%, of 8 endings of 5 low-index faces that aren't polar, each in its smallest cell, at chemical potentials midway between those of the film's equilibria with its two neighbouring solids. In rev-vdW-DF2's tests of this slab with Cl, CO and an adatom, a finer k-mesh than the energies' moved an energy of adsorption by up to 0.04 eV (2.2%), a wider cell (where the site was the same) by 0.02 eV (1.0%), and more held layers by 0.08 eV (4.1%), where the percentages are of those energies' mean size.", "method": "Plane-wave PAW DFT. rev-vdW-DF2 made the structures and vibrations, from starts that learned potentials proposed, and r²SCAN+rVV10, optB88-vdW and RPBE are single points on those structures. optB88-vdW is close kin to rev-vdW-DF2, so their agreement shows little, and RPBE has no dispersion, so it binds large fragments too weakly. A star marks what is adsorbed. Each fragment is alone in its cell on a clean face, where a film that grows is crowded and rough. Energies are electronic, with no zero-point energy unless they say so. The slab is Al32Ir32, with its lowest 32 atoms held, in a cell of 1.02 nm² by 22.5 Å, with a dipole correction. Its k-mesh is 2×2 shifted for structures and 3×3 for energies, which are extrapolated from a Gaussian smearing of 0.2 eV. Each energy had a search for lower electronic states. rev-vdW-DF2's also tested for a magnet, and the other methods have spin only where it found one. Free molecules and solids were relaxed in rev-vdW-DF2 too, in cells and meshes of their own, and each method has one cutoff for them and the slab. Atoms count as bonded within 1.22 times the sum of their covalent radii plus 0.1 Å, and hollows of different stacking aren't told apart. Wavenumbers are with the slab held still, so by the reduced mass the stretch of a bond to one of its atoms is too low, by up to about half where that atom is much the lighter.", "search": "The learned potential PET-MAD relaxed 40 starts, which were made by docking it at random sites. It then tried 16 changes to the lowest. Another learned potential relaxed 96 more starts. DFT relaxed 3 of the proposed structures.", "known_errors": ["Against 9 binding energies of H, O and small molecules on Ru, Rh and Ir, derived from measurements, the mean absolute error was 0.33 eV (29% of the mean size) in rev-vdW-DF2, 0.49 (43%) in r²SCAN+rVV10, 0.33 (29%) in optB88-vdW and 0.29 (25%) in RPBE. In rev-vdW-DF2, all of them were too strong. RPBE's error is mostly that of NH₃ and two alkanes, which it binds too weakly or not at all. In rev-vdW-DF2, 7 differences between them of over 0.2 eV (0.61 on average) were 25% off, and 100% had the right sign. So rev-vdW-DF2 missed our pass mark (0.2 eV and 25%, with differences under 50% off and 85% right in sign). Trends between faces are barely tested. No measured case had a halogen, a precursor or a large ligand, or was on Mo or a compound.", "A random 75 early fragments were searched again, about three times as hard and from another seed. In rev-vdW-DF2 that found a state over 0.1 eV lower (3% of a mean formation energy) in 6 of them, by at most 0.8 eV. The larger ones among them had had about 50 to 65 starts on PET-MAD, where later ones have 112."], "formation_energy_eV": {"reaction": "2 CH4(g) → CHC* + 3.5 H2(g)", "rev-vdW-DF2": 2.89, "r²SCAN+rVV10": 3.02, "optB88-vdW": 2.96, "RPBE": 3.54, "range": "0.65 eV, 21% of their mean size (0.13 eV without RPBE)", "signs": "agree"}, "in_rev-vdW-DF2": {"bonded": "C to 2 Al and 1 Ir (×2)", "bonds_to_the_slab_Å": {"C1–Ir(s)": [1.9], "C1–Al(s)": [2.21, 2.21], "C2–Ir(s)": [2.17], "C2–Al(s)": [2.32, 2.32]}, "own_bonds_Å": {"C1–C2": 1.35, "C2–H3": 1.1}, "bader_charge_e": -1.1, "bader_charges_e": {"C1": -0.73, "C2": -0.48, "H3": 0.11}, "work_function_eV": {"clean": 5.22, "with_it": 4.89}, "d_band_centre_of_the_bonded_atoms_when_clean_eV": -1.69, "largest_move_of_a_slab_atom_Å": 0.22, "wavenumbers_cm-1": "202 330 438 441 540 729 945 1376 3028", "poses_and_their_eV_above_it_on_the_structures_mesh": [["C to 2 Al and 1 Ir (×2)", 0.0], ["C to 1 Al and 2 Ir; C to 1 Al and 1 Ir", 0.05], ["C to 1 Al and 2 Ir (×2)", 0.13]], "structure_Å": "C1 0.00 0.00 1.12; C2 -1.08 0.77 1.38; H3 -1.41 1.00 2.40; Al(s) 0.38 1.81 -0.08; Al(s) -1.58 -0.97 -0.08; Ir(s) 1.15 -0.81 -0.17; Ir(s) -2.31 1.63 -0.19"}, "run_times": ["a search for a fragment's poses with the learned potential PET-MAD (67 atoms): 73 s on 16 vCPUs (AMD EPYC).", "relaxations with a learned potential, and not DFT (67 atoms): 7 s on one shared H100.", "rev-vdW-DF2 relaxation of a slab, 4 runs (64 to 67 atoms): 18 to 51 s each on 16 vCPUs (AMD EPYC).", "rev-vdW-DF2 single point on a slab, with a search for lower electronic states, 4 runs (64 to 67 atoms): 18 to 173 s each on 16 vCPUs (AMD EPYC).", "r²SCAN+rVV10 single point on a slab, with a search for lower electronic states, 2 runs (64 to 67 atoms): 67 to 83 s each on 16 vCPUs (AMD EPYC).", "optB88-vdW single point on a slab, with a search for lower electronic states, 2 runs (64 to 67 atoms): 24 to 28 s each on 16 vCPUs (AMD EPYC).", "RPBE single point on a slab, with a search for lower electronic states, 2 runs (64 to 67 atoms): 18 to 23 s each on 16 vCPUs (AMD EPYC).", "rev-vdW-DF2 force constants of an adsorbate by finite differences in the DFT code (67 atoms): 137 s on 16 vCPUs (AMD EPYC)."]}